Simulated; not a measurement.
{"formula": "Hf4NiGe4", "space_group": "C2/m", "property": "electric field gradients and quadrupole couplings", "method": {"name": "r²SCAN", "program": "our DFT code", "known_error": "In our tests on 74 crystals, 83 quadrupole couplings of various elements lay typically 10% from the measured ones, and within 25% four times in five, though small ones can be far off."}, "notes": ["The gradients are for atoms at rest. Vzz is the tensor's principal value of largest size. A coupling is the size of eQVzz/h, for the isotope's tabulated quadrupole moment Q (Stone, IAEA, INDC(NDS)-0833, 2021). A site's number counts its element's sites in the structure's order.", "Spin–orbit coupling is left out, which can move the gradients at and beside Hf. In our tests it moved some heavy elements' by next to nothing, and Bi's in Bi₂Se₃ by over half.", "The gradient at Ni is less sure than the known error says. In our repeats of gradients over 0.3 × 10²¹ V/m² that passed our other checks, our DFT code's and VASP's sizes differed by over a quarter at 17 of 48 sites of Ni and 12 of 44 of Ir, against 4% of all others."], "caution": "Some of these results are doubtful; see the notes after them.", "values": {"sites": {"Hf1": {"Vzz_1e21_V_per_m2": -5.01, "asymmetry": 0.48, "isotope": "177Hf", "quadrupole_coupling_size_MHz": 408, "highest_NQR_line_MHz": 85.4}, "Hf2": {"Vzz_1e21_V_per_m2": -2.25, "asymmetry": 0.2, "isotope": "177Hf", "quadrupole_coupling_size_MHz": 184, "highest_NQR_line_MHz": 39.2}, "Ni": {"Vzz_1e21_V_per_m2": -4.27, "asymmetry": 0.71, "isotope": "61Ni", "quadrupole_coupling_size_MHz": 16.7, "highest_NQR_line_MHz": 9.04}, "Ge1": {"Vzz_1e21_V_per_m2": -6.69, "asymmetry": 0.29, "Vzz_axis": "along b", "isotope": "73Ge", "quadrupole_coupling_size_MHz": 31.7, "highest_NQR_line_MHz": 5.25}, "Ge2": {"Vzz_1e21_V_per_m2": 12.5, "asymmetry": 0.15, "Vzz_axis": "towards a neighbouring Ge", "isotope": "73Ge", "quadrupole_coupling_size_MHz": 59.0, "highest_NQR_line_MHz": 9.82}}}, "structure": {"cell": {"a": 9.87, "b": 3.751, "c": 8.854, "beta": 109.73}, "sites": [["Hf", "4i", 0.1042, 0, 0.3787], ["Hf", "4i", 0.2482, 0, 0.8481], ["Ni", "2a", 0, 0, 0], ["Ge", "4i", 0.3758, 0, 0.3867], ["Ge", "4i", 0.4651, 0, 0.1448]], "relaxed_in": "r²SCAN", "starting_structure": "a calculated one, made by putting other elements into a structure from the Materials Project or the Crystallography Open Database and relaxing it with the learned potential PET-OMat"}, "ground_state": {"method": "r²SCAN", "program": "our DFT code", "energy_above_hull_meV_per_atom": 43, "magnetic_order": "none"}, "notes_on_the_results": {"notes": ["By Löwdin's projections, Ge1's p orbital along the axis of Vzz holds 1.11 electrons, and the two across it 0.97 each on average; Ge2's p orbital along the axis of Vzz holds 0.86 electrons, and the two across it 1.13 each on average. These counts move charge from anions to cations, so they compare only between sites with like neighbours, and to about 0.03 electron. In our tests such counts followed large changes of a gradient, but not always those of about 10%.", "At Hf1, Hf2 and Ni, a coarser mesh of k-points may change the gradient by up to a quarter, or by 0.04 × 10²¹ V/m² where it is small."]}, "run_times": {"this_property": ["Our DFT code, r²SCAN single point with electric field gradients, 2 runs (9 atoms): 36 s (1,296 k-points) and 51 s (2,904 k-points) on 16 vCPUs (AMD EPYC).", "Our DFT code, r²SCAN single point (9 atoms, 675 k-points): 21 s on 16 vCPUs (AMD EPYC).", "Together these used 29 vCPU-minutes."]}}